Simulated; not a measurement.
{"formula": "ScZrAu2Zn2", "space_group": "P-3m1", "property": "Bader charges", "method": {"name": "r²SCAN, with Bader's analysis of the density", "program": "our DFT code", "known_error": "In our tests on over 100 crystals, our DFT code's and VASP's mean charges of an element differed by 0.01 e in the median, and by about 0.3 e at most, in perchlorates, where our DFT code's match a calculation with all the electrons."}, "notes": ["A Bader charge is not an oxidation state: in a salt it's usually smaller, and in an alloy it also counts how the atoms share the space.", "Our own script averages the atoms' charges, and gives any maximum of the density on a bond between two like atoms of a non-metal or metalloid to those atoms.", "Electrons between the atoms, as in an electride, count as an atom's unless the density has a maximum there.", "The values leave out spin–orbit coupling."], "caution": "The crystal's structure or ground state is in some doubt; see the notes after the results.", "structure": {"cell": {"a": 4.499, "c": 6.066}, "sites": [["Sc", "1a", 0, 0, 0], ["Zr", "1b", 0, 0, 0.5], ["Au", "2d", "1/3", "2/3", 0.2529], ["Zn", "2d", "1/3", "2/3", 0.7489]], "relaxed_in": "r²SCAN", "starting_structure": "a calculated one from the Alexandria database"}, "values": {"mean_charges_e": {"Sc": 1.57, "Zr": 1.49, "Au": -1.51, "Zn": -0.02}, "mean_basin_volumes_Å3": {"Sc": 11.2, "Zr": 15.0, "Au": 25.3, "Zn": 14.8}}, "ground_state": {"method": "r²SCAN", "program": "our DFT code", "energy_above_hull_meV_per_atom": 38, "magnetic_order": "ferromagnetic", "kind_of_order_is_decided_in_this_method": false}, "notes_on_the_results": {"notes": ["The remaining notes are on the crystal's structure and ground state.", "The magnetic order is undecided, since the lowest states are too close to rank with confidence. DFT often gives a metal weak moments that the real one lacks, so this one's may not be real."]}, "run_times": {"this_property": ["Our DFT code, r²SCAN single point with Bader charges (6 atoms, 972 k-points, spin-polarised): 56 s on 4 vCPUs (AMD EPYC)."]}}